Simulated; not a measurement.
{"formula": "Rb3Pu3SbSe8", "space_group": "R-3m", "property": "magnetic ground state among collinear orders", "method": {"name": "r²SCAN+rVV10", "program": "dft", "known_error": "On compounds of Ce, Yb and the actinides in our tests, it told rightly whether a magnet has a net moment or is an antiferromagnet in 29 of 41, and gave moments to 30 of 43 that have no magnetic order."}, "notes": ["The moments are spins alone, and a site's is that within a sphere whose radius is about 0.4 of its atom's shortest bond.", "A label such as Se1 counts that element's sites, in the structure's order.", "The values with spin–orbit coupling rest on a further run, with no atom moved and the spins started along c. All the others leave it out. A small change in an actinide's spin doesn't show that the coupling matters little.", "The polarisation is averaged over about 0.1 eV.", "A partly filled 5f shell has several states in r²SCAN, and a calculation can end in one that is up to 0.1 eV per atom above the lowest, with another gap and another ranking of the magnetic orders.", "The moments on plutonium are the spins alone, without the orbital moment, which opposes the spin and is usually as large or larger. The real moments on plutonium, and their order, may be quite different, or they may vanish. With five 5f electrons plutonium's real moment is about 1 μB at most, and with six it is zero, so a larger spin here doesn't mean a larger real moment.", "r²SCAN+rVV10 can give a metal moments that are too large, or that the real one lacks, and can choose the wrong order."], "caution": "Some of these results are doubtful; see the notes after them.", "structure": {"cell": {"a": 8.477, "c": 23.767}, "sites": [["Rb", "9d", 0.5, 0, 0.5], ["Pu", "9e", 0.5, 0, 0], ["Sb", "3a", 0, 0, 0], ["Se", "6c", 0, 0, 0.2669], ["Se", "18h", 0.167, 0.833, 0.6025]], "relaxed_in": "r²SCAN+rVV10", "starting_structure": "a calculated one from the Alexandria database"}, "values": {"magnetic_order": "ferromagnetic", "kind_of_order_is_decided_in_this_method": false, "net_moment_μB_per_formula_unit": 14.0, "magnetisation_T": 0.33, "site_moments_μB": {"Pu": 4.62, "Se1": -0.09, "Se2": -0.08}, "spin_polarisation_at_fermi_level_percent": 100, "whole_band_gap_of_the_insulating_spin_eV": 2.05, "with_spin_orbit": {"sizes_of_spin_moments_μB": {"Pu": 4.43}, "net_spin_moment_μB_per_formula_unit": 13.57}, "without_it_on_the_same_k_points": {"sizes_of_spin_moments_μB": {"Pu": 4.62}, "net_spin_moment_μB_per_formula_unit": 14.0}, "list_of_orders": [{"order": "spins opposed in none of the Pu–Pu pairs at 4.24 Å and all at 8.29 Å", "energy_meV_per_magnetic_atom": -0.1}, {"order": "parallel spins", "energy_meV_per_magnetic_atom": 0}, {"order": "spins opposed in 1/3 of the Pu–Pu pairs at 4.24 Å and 2/3 at 8.29 Å", "energy_meV_per_magnetic_atom": 25}, {"order": "spins opposed in 2/3 of the Pu–Pu pairs at 4.24 Å and 2/3 at 8.29 Å", "energy_meV_per_magnetic_atom": 30}]}, "ground_state": {"method": "r²SCAN+rVV10", "program": "dft", "energy_above_hull_meV_per_atom": 15}, "notes_on_the_results": {"notes": ["By their coarse meshes of k-points, the list's energies can be several meV off.", "The magnetic order is undecided, since the lowest states are too close to rank with confidence. One of them has opposed spins and no net moment, and the values are for another.", "No state is clearly lower than this one, of those found from six collinear starts. The list's distances and energies, per Pu, are from rougher runs with fewer k-points, on the structure relaxed from parallel spins. With the full k-points, and relaxed only where that promised a gain, the best other state lies 0.1 meV per Pu lower. That is so slight that parallel spins are shown by convention. The list leaves out further states, from +36 up.", "The ground state's Fermi level lies less than 0.1 eV below a gap of about 0.4 eV, with 1 hole between them for every 15 atoms. It is a half-metal, with its gap in the minority spin. r²SCAN puts the filled 5f levels of plutonium too high and the empty ones too low, which can close a gap, and then makes its magnetic order and spin polarisation unreliable."]}}